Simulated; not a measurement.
{"formula": "Ti3Zn", "space_group": "Pmmn", "property": "Bader charges", "method": {"name": "r²SCAN, with Bader's analysis of the density", "program": "our DFT code", "known_error": "In our tests on over 100 crystals, our DFT code's and VASP's mean charges of an element differed by 0.01 e in the median, and by about 0.3 e at most, in perchlorates, where our DFT code's match a calculation with all the electrons."}, "notes": ["A Bader charge is not an oxidation state: in a salt it's usually smaller, and in an alloy it also counts how the atoms share the space.", "Our own script averages the atoms' charges, and gives any maximum of the density on a bond between two like atoms of a non-metal or metalloid to those atoms.", "Electrons between the atoms, as in an electride, count as an atom's unless the density has a maximum there."], "caution": "The crystal's structure or ground state is in some doubt; see the notes after the results.", "values": {"mean_charges_e": {"Ti": 0.49, "Zn": -1.46}, "mean_basin_volumes_Å3": {"Ti": 14.7, "Zn": 20.8}}, "structure": {"origin_choice": 2, "cell": {"a": 4.67, "b": 5.528, "c": 5.022}, "sites": [["Ti", "2a", 0.25, 0.25, 0.1364], ["Ti", "4e", 0.25, 0.0029, 0.6517], ["Zn", "2b", 0.25, 0.75, 0.1617]], "relaxed_in": "r²SCAN", "starting_structure": "a calculated one from the Open Quantum Materials Database"}, "ground_state": {"method": "r²SCAN", "program": "our DFT code", "energy_above_hull_meV_per_atom": 34, "magnetic_order": "antiferromagnetic"}, "notes_on_the_results": {"notes": ["The remaining notes are on the crystal's structure and ground state.", "Another structure of this formula, one built by analogy with a form of Ti₃Hg, in space group Pm-3n, lies 24 meV per atom below the crystal.", "DFT often gives a metal weak moments that the real one lacks, so this one's may not be real."]}, "run_times": {"this_property": ["Our DFT code, r²SCAN single point with Bader charges (8 atoms, 672 k-points, spin-polarised): 40 s on 16 vCPUs (Intel Xeon)."]}}